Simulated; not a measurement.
{"formula": "TlPbPO4", "space_group": "P2_1/m", "property": "spin–orbit splittings at the band edges", "method": {"name": "r²SCAN with spin–orbit coupling", "program": "dft", "known_error": "In our tests on 11 semiconductors with no atom heavier than tellurium, r²SCAN's split-off energies were typically 5% under the measured ones (in Carrier and Wei, arXiv:cond-mat/0403409), while its gaps are usually too narrow, and its spin splittings have had only one test against measurement (Sakano et al., arXiv:1205.3005)."}, "notes": ["The bands, and so the gap, were made self-consistent with spin–orbit coupling, with no atom moved.", "The crystal has an inversion, which with time reversal keeps every level twofold, so no band's spins are split.", "Coordinates of k are in the reciprocal axes of the conventional cell.", "The remaining notes are on the crystal's structure and ground state.", "The gap in r²SCAN+rVV10 is typically 20 to 30% too narrow, by our tests.", "With spin–orbit coupling a gap in r²SCAN+rVV10 is usually too narrow, so it needn't be nearer the real one than the gap without."], "values": {"r²SCAN_gap_without_the_coupling_eV": 3.58, "r²SCAN_gap_with_the_coupling_eV": 3.39, "valence_top_at": "near k = (0, 0.42, 0.5)", "conduction_bottom_at": "near k = (0.5, 0.46, −0.5)", "valence_spin_splitting_meV": 0, "valence_spin_splitting_coefficient_α_eV_Å": 0, "conduction_spin_splitting_meV": 0, "conduction_spin_splitting_coefficient_α_eV_Å": 0}, "structure": {"cell": {"a": 6.518, "b": 5.518, "c": 7.767, "beta": 116.85}, "sites": [["Tl", "2e", 0.1278, 0.25, 0.4088], ["Pb", "2e", 0.6574, 0.25, 0.897], ["P", "2e", 0.1186, 0.25, 0.8549], ["O", "2e", 0.0986, 0.25, 0.0453], ["O", "2e", 0.8813, 0.25, 0.6793], ["O", "4f", 0.256, 0.0226, 0.8464]], "relaxed_in": "r²SCAN+rVV10", "starting_structure": "a calculated one from the Alexandria database"}, "ground_state": {"method": "r²SCAN+rVV10", "program": "dft", "energy_above_hull_meV_per_atom": 53, "magnetic_order": "none"}, "notes_on_the_results": {"notes": ["Without the coupling, neither edge is a threefold level that lies clear of the other bands, so no split-off energy is given."]}, "run_times": {"this_property": ["r²SCAN single point, 2 runs (14 atoms): 9 s (36 k-points) and 22 s (150 k-points) on 4 vCPUs (Intel Xeon).", "r²SCAN single point with band energies (14 atoms, 36 k-points, bands at 107 k-points): 12 s on 16 vCPUs (Intel Xeon).", "r²SCAN single point with band energies, 3 runs (14 atoms, 36 k-points): from 16 s (bands at 31 k-points) to 27 s (bands at 15 k-points) on 4 vCPUs (Intel Xeon), summing to 68 s.", "r²SCAN+SOC single point with band energies (14 atoms, 36 k-points, with a search for the band edges over many further k-points): 26 s on 16 vCPUs (Intel Xeon).", "Together these used 17 vCPU-minutes."]}}